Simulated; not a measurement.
{"formula": "Mg3Pd2Ga", "space_group": "Fd-3m", "property": "optical response and colour of a metal", "method": {"name": "r²SCAN", "program": "dft", "known_error": "In our tests on 21 metals, its reflectance near 633 nm missed the measured one by 4 percentage points in the median, but by 19 to 28 in copper, TiN and AuAl₂, and in an earlier test by 38 in VN."}, "notes": ["The spectrum is that of independent particles, without local fields or spin–orbit coupling. The free electrons' damping isn't calculated, but taken as 0.1 eV. The transitions between bands are smeared by 0.1 eV, and their lifetimes, which would smooth peaks and dips, are left out.", "A reflectance is a flat surface's at normal incidence, and the colour is that of its mirror reflection in daylight. They and ε are means over polarisations. The film is free-standing and has that mean ε, and the sunlight is AM1.5G. The sphere is far smaller than the wavelength, and a value for a range is a mean over photon energy. The dip is the lowest clear local minimum from 390 to 750 nm, and its place is only rough.", "The lowest plasmon is taken as the first energy at which ε₁ rises through zero with an ε₂ under 2, or under 5 if that zero is sharp. The strongest peak of energy loss can lie far higher. Over 8 eV ε₁ often grazes zero, so the plasmon can be many eV wide, and another zero could have counted. Its energy hasn't been tested against measurement."], "values": {"unscreened_plasma_energy_of_free_electrons_eV": 4.8, "lowest_plasmon_eV": 11.53, "interband_onset_eV": null, "reflectance_percent": {"450 nm": 63, "550 nm": 68, "633 nm": 67, "650 nm": 66}, "permittivity_at_633_nm": {"ε1": -11, "ε2": 25}, "dip_in_reflectance": {"wavelength_nm": 740, "reflectance_percent": 58}, "interband_ε2": {"0.5 eV": 95, "0.75 eV": 44, "1 eV": 26, "1.25 eV": 20, "1.5 eV": 18, "2 eV": 23, "3 eV": 11, "5 eV": 3.7}, "plasmonic_quality_−ε1/ε2_at_633_nm": 0.46, "colour_CIELAB": {"L*": 85, "a*": 0, "b*": 4, "C*": 4}, "sunlight_absorbed_by_an_opaque_piece_percent": 31, "daylight_through_a_10_nm_film_percent": 23, "absorption_of_a_small_sphere_in_water_um2_per_um3": {"400 to 700 nm": 17, "700 to 1350 nm": 5.4}, "mean_interband_ε2_from_800_to_2500_nm": 35}, "structure": {"origin_choice": 2, "cell": {"a": 11.846}, "sites": [["Mg", "48f", 0.4299, 0.125, 0.125], ["Pd", "32e", 0.2137, 0.2137, 0.2137], ["Ga", "16c", 0, 0, 0]], "relaxed_in": "r²SCAN", "starting_structure": "a guess, made by putting other elements into another crystal's structure, and relaxing or resizing it with learned potentials"}, "ground_state": {"method": "r²SCAN", "program": "dft", "energy_above_hull_meV_per_atom": 0, "magnetic_order": "none"}, "notes_on_the_results": {"notes": ["With the transitions between bands, the lowest plasmon lies at 11.53 eV, where the mean ε₁ rises through zero and ε₂, with the free electrons' part, is 1.3.", "Up to 8 eV, the mean ε₂ of the transitions between bands has a local peak of 27 at 1.8 eV. It is already over 1 at 0.3 eV, the lowest energy that is looked at, so no onset is given. A clear window, in which it stays under 1 just above the plasmon, is looked for only where the plasmon lies under 5 eV.", "The absorption of a small sphere of it in water has no strong, clear peak between 0.5 and 5 eV, but rises to 138 μm² per μm³ by 5 eV. The sphere's plasmon needs ε₁ near −3.5 and a small ε₂."]}, "run_times": {"this_property": ["r²SCAN single point with independent-particle optics (24 atoms, 6×6×6 k-mesh, 324 bands, k·p interpolation between the k-points): 5.0 min on 4 vCPUs (Intel Xeon)."]}}